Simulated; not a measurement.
{"formula": "Sc4Pd2AgGa", "space_group": "R-3m", "property": "orbital make-up of the electronic states", "method": {"name": "r²SCAN, with Löwdin's projections of the states", "program": "our DFT code", "known_error": "In our tests on 61 crystals, our DFT code and VASP agreed within 0.05 eV on a centre and 1 point on a share nine times in ten, but another choice of orbitals often changes a share by 10 to 60% of itself, and typically moves a centre by 0.1 eV, or by 0.3 for an early metal's d and 0.7 for a metal's p."}, "notes": ["Our DFT code projects the states on free atoms' orbitals, made orthogonal by Löwdin's method, and our own script averages over energy, so counts and shares are approximate.", "A shell's centre is the mean energy of the middle 80% of its filled states, over all its element's atoms, and its marks are the means around their 10% and 90% points. Its count includes its share of the bonds, so a formally empty shell has one too.", "Energies are from the Fermi level, and states are counted down to −12 eV, or −17 for Sc 3d, Ga 4s and Ga 4p. A shell may have gaps between its marks, so its centre is a mean and needn't be a level. Weight in a distant band can pull a mark far out, and the centre too.", "Densities of states are of both spins, and are converged to about 5%, except beside narrow peaks and in dips. Those at the Fermi level are averaged over about 0.1 eV, so beside a steep edge they take in its tail.", "The rest of the states lies in shells that aren't named, such as most elements' outer s, or in no orbital, as between the atoms. Most metals' empty p shells aren't projected on, so their neighbours' counts and shares take in part of that weight.", "The d shell of Sc is wide enough to take in part of the neighbours' states, so its weight in the filled states and at the Fermi level can be too high."], "values": {"filled_shells": {"Sc 3d": {"electrons_per_atom": 1.8, "centre_eV": -2.09, "lower_mark_eV": -4.9, "upper_mark_eV": -0.3}, "Pd 4d": {"electrons_per_atom": 9.3, "centre_eV": -3.55, "lower_mark_eV": -4.2, "upper_mark_eV": -2.6}, "Ag 4d": {"electrons_per_atom": 9.7, "centre_eV": -5.67, "lower_mark_eV": -5.8, "upper_mark_eV": -4.9}, "Ga 4s": {"electrons_per_atom": 1.3, "centre_eV": -6.55, "lower_mark_eV": -7.8, "upper_mark_eV": -2.3}, "Ga 4p": {"electrons_per_atom": 2.8, "centre_eV": -2.34, "lower_mark_eV": -4.5, "upper_mark_eV": -0.6}}, "states_at_the_fermi_level_per_eV_per_atom": 0.59, "mean_states_per_eV_per_atom_in_ranges_from_the_fermi_level": {"−1.5 to 0 eV": 0.57, "−0.3 to 0 eV": 0.49, "0 to 0.3 eV": 0.68, "0 to 1.5 eV": 1.1}, "shares_at_the_fermi_level_percent": {"Sc 3d": 62, "Pd 4d": 8, "Ga 4p": 6, "Ag 4d": 1, "Ga 4s": 1, "the rest": 22}, "states_at_the_fermi_level_per_eV_per_atom_of_its_element": {"Sc 3d": 0.72, "Pd 4d": 0.19, "Ag 4d": 0.052, "Ga 4s": 0.03, "Ga 4p": 0.3}}, "structure": {"cell": {"a": 4.713, "c": 23.246}, "sites": [["Sc", "6c", 0, 0, 0.1252], ["Sc", "6c", 0, 0, 0.376], ["Pd", "6c", 0, 0, 0.2475], ["Ag", "3a", 0, 0, 0], ["Ga", "3b", 0, 0, 0.5]], "relaxed_in": "r²SCAN", "starting_structure": "a calculated one from the Alexandria database"}, "ground_state": {"method": "r²SCAN", "program": "our DFT code", "energy_above_hull_meV_per_atom": 27, "magnetic_order": "none"}, "notes_on_the_results": {"notes": ["Within 1.5 eV of the Fermi level the density of states, per eV and atom and averaged over about 0.1 eV, is highest (1.76) at +0.70 eV. It stays above half of that from +0.33 to +0.88 eV. Within 1.5 eV of the Fermi level it is lowest (0.45) at −0.20 eV."]}, "run_times": {"this_property": ["Our DFT code, r²SCAN single point with density of states (8 atoms, 9×9×9 k-mesh, 16×16×16 k-mesh for the density of states): 27 s on 16 vCPUs (AMD EPYC)."]}}